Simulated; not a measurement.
{"formula": "HfNb3Fe8", "space_group": "P3m1", "property": "magnetic ground state among collinear orders", "method": {"name": "r²SCAN", "program": "dft", "known_error": "On metals of V to Ni other than oxides and halides in our tests, it told rightly whether a magnet has a net moment or is an antiferromagnet in 82 of 96, made strong magnets' net moments 14% too large on average, and gave moments to 13 of 22 that have no magnetic order. Its competing phases and elements may have used any of our builds. Put on one zero, their energies agreed within 0.13 meV per atom in nine of ten, but about one magnetic run in fifty ended in another state."}, "notes": ["The moments are spins alone, and a site's is that within a sphere whose radius is about 0.4 of its atom's shortest bond.", "A label such as Nb1 counts that element's sites, in the structure's order.", "The values with spin–orbit coupling rest on a further run, with no atom moved and the spins started along c. All the others leave it out.", "The polarisation is averaged over about 0.1 eV.", "Moments that are too large can reverse the polarisation's sign, as they do in iron.", "r²SCAN puts the magnetic metals Cr, Fe and Co too low in energy beside many of their compounds, so one that has been made can seem unstable, most of all where that element is among its competing phases.", "In our tests r²SCAN made most magnetic metals' net moments too large, a few by over half. A weak moment can be several times too large, and even a large one may not be real."], "caution": "Some of these results are doubtful; see the notes after them.", "values": {"magnetic_order": "ferrimagnetic", "kind_of_order_is_decided_in_this_method": true, "net_moment_μB_per_formula_unit": 16.79, "magnetisation_T": 1.17, "site_moments_μB": {"Hf": -0.45, "Nb1": -0.31, "Nb2": -0.22, "Nb3": -0.68, "Fe1": 2.65, "Fe2": 2.56, "Fe3": 2.51, "Fe4": 2.54}, "spin_polarisation_at_fermi_level_percent": 39, "with_spin_orbit": {"sizes_of_spin_moments_μB": {"Hf": 0.44, "Nb": {"from": 0.22, "to": 0.67}, "Fe": {"from": 2.5, "to": 2.65}}, "net_spin_moment_μB_per_formula_unit": 16.77}, "without_it_on_the_same_k_points": {"sizes_of_spin_moments_μB": {"Hf": 0.45, "Nb": {"from": 0.22, "to": 0.67}, "Fe": {"from": 2.5, "to": 2.66}}, "net_spin_moment_μB_per_formula_unit": 16.77}, "list_of_orders": [{"order": "parallel spins on Fe1, Fe2, Fe3 and Fe4 with Nb3 opposed", "energy_meV_per_magnetic_atom": 0}, {"order": "spins opposed in none of the Fe1–Fe3 pairs at 2.45 Å, all of the Fe1–Fe4 pairs at 2.46 Å, none of the Fe2–Fe3 pairs at 2.46 Å and none of the Fe2–Fe4 pairs at 2.47 Å", "energy_meV_per_magnetic_atom": 14.9}, {"order": "spins opposed in all of the Fe1–Fe3 pairs at 2.45 Å, none of the Fe1–Fe4 pairs at 2.46 Å, none of the Fe2–Fe3 pairs at 2.46 Å and none of the Fe2–Fe4 pairs at 2.47 Å", "energy_meV_per_magnetic_atom": 23}]}, "structure": {"cell": {"a": 4.908, "c": 8.009}, "sites": [["Hf", "1a", 0, 0, 0], ["Nb", "1a", 0, 0, 0.3858], ["Nb", "1b", "1/3", "2/3", 0.4958], ["Nb", "1b", "1/3", "2/3", 0.8747], ["Fe", "1c", "2/3", "1/3", 0.4376], ["Fe", "1c", "2/3", "1/3", 0.9385], ["Fe", "3d", 0.4982, 0.5018, 0.1888], ["Fe", "3d", 0.8351, 0.1649, 0.6877]], "relaxed_in": "r²SCAN", "starting_structure": "a calculated one from the Alexandria database"}, "ground_state": {"method": "r²SCAN", "program": "dft", "energy_above_hull_meV_per_atom": 9}, "notes_on_the_results": {"notes": ["By their coarse meshes of k-points, the list's energies can be several meV off.", "This is the lowest state found from 22 collinear starts. The list's distances and energies, per Fe, are from rougher runs with fewer k-points, on the structure relaxed from parallel spins. With the two compared states relaxed and with the full k-points, the best other state whose large spins aren't parallel lies 13.3 meV per Fe higher. The list leaves out further states, from +38 up.", "By our own fit to the orders' energies, the couplings compete. So a non-collinear order, which this search leaves out, may be lower."]}}